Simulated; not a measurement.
{"material": "amorphous Si₀.₈Ta₀.₂O₁.₅₃N₀.₃₈ on GaSb", "family": "amorphous insulators on silicon, germanium and other cubic channels", "design": {"channel": "GaSb", "host": "Si", "guest": "Ta", "share": 0.2, "nitrogen": 0.2}, "what": "one periodic stack of amorphous Si₀.₈Ta₀.₂O₁.₅₃N₀.₃₈ and GaSb(001), with two interfaces", "formula": "Ga48Ta12N26O99Sb40Si48", "method": "A stack is periodic, with two abrupt interfaces on GaSb(001), and has no native oxide, interlayer, hydrogen or fixed charge. Both of the channel's faces end in Ga. The insulator has just enough extra anions to take the electrons of the faces' cut bonds. The insulator was melted and quenched between the faces by the learned potential PET-MAD, with every mass set to 25 u, under restraints that keep the channel whole, its back bonds free of anions, the anions apart and the film unpolarised. Then r²SCAN relaxed it for up to about eight steps at one k-point, with the channel's inner planes held, and lined up the two sides by the potentials at their atoms. The insulator's edges are medians over 6 cells of the glass alone, which PET-MAD quenched and r²SCAN relaxed. They are from PBE0 with 1/ε∞ of exact exchange, in one snapshot of PET-MAD's zero-point and 300 K vibrations. The channel's edges are HSE06's at r²SCAN's lattice, with the valence edge raised as spin–orbit coupling raises r²SCAN's. The code is our DFT code, but for the channel's lattice and spin–orbit shift and the glass's ε∞, which are VASP's.", "check_against_measurements": {"summary": "This method failed its check, against internal photoemission from one group on 12 channels and photoemission from seven groups on silicon. Between channels, a change in the insulator's conduction edge over the channel's valence edge was 0.68 eV off (root mean square), where 0.5 was allowed and predicting no change gives 0.70. A change of insulator was 0.69 eV off for electrons, against 0.64, and 0.87 for holes, against 0.92. Without silica, both were about twice as far off as predicting no change. Against internal photoemission, the conduction edges of insulators other than silica lay 0.5 eV too low on silicon, on average, and 0.5 eV too high on germanium. Barriers for holes were 0.7 eV too high on average, and Al₂O₃'s and HfO₂'s on silicon 0.9 to 2.3 eV too high. Nine of the alloy channels weren't compared, SiGe among them. The channel's gap, which the barrier for electrons subtracts, is unchecked, as are the density, the permittivity and the bonds.", "properties": {}}, "caveats": ["The potential feels no long-range field, and it sets where the ions near the interface end up, and so the interface's dipole. Melting eight pairs again in r²SCAN moved their mean barriers by up to 0.7 eV, and the standard errors leave that out.", "A stack has a gap if r²SCAN gives it over 0.3 eV at its one k-point. The others are averaged in, and the mean is unsound if they are the majority.", "By our own rule, a cell is partly crystallised if its cations' strongest Bragg peak is over half a perfect crystal's. Glassy ones have 0.15 to 0.4 of it, and some lie between.", "The hybrid's gaps of these glasses can miss those of real films by about 2 eV either way. Silica's is 9.9 eV against a measured 8.9 (Afanas'ev and Stesmans, 2000)."], "this_stack": {"electron_barrier_ev": 2.571, "hole_barrier_ev": 3.28, "r2scan_gap_at_one_k_point_ev": 0.971}, "mean_of_all_stacks": {"electron_barrier_ev": 2.53, "hole_barrier_ev": 3.318, "percent_with_a_gap": 70.0}, "partly_crystallised": false, "strongest_bragg_peak_of_the_cations": 0.138, "mean_atom_of_the_channel_faces": {"bonds_to_insulator_anions": 1.938, "bonds_to_insulator_cations": 0.125, "bonds_along_the_face": 0.0, "share_with_under_four_bonds": 0.188}, "largest_force_left_ev_angstrom": 0.073, "quench_ps": 13.8, "structure_from_learned_potential": {"lattice_angstrom": [[12.272, 0.0, 0.0], [0.0, 12.272, 0.0], [0.0, 0.0, 33.43]], "sites_fractional": [["Ga", 0.9742, 0.9944, 0.4573], ["Ga", 0.2515, 0.2552, 0.4496], ["Ga", 0.0088, 0.4888, 0.4692], ["Ga", 0.2662, 0.7769, 0.4576], ["Ga", 0.5218, 0.0692, 0.4697], ["Ga", 0.7176, 0.2531, 0.4421], ["Ga", 0.4638, 0.5352, 0.4754], ["Ga", 0.765, 0.762, 0.4466], ["Sb", 0.1222, 0.3867, 0.4119], ["Sb", 0.3888, 0.1318, 0.4116], ["Sb", 0.119, 0.8829, 0.4149], ["Sb", 0.3726, 0.6301, 0.4129], ["Sb", 0.6093, 0.4095, 0.4103], ["Sb", 0.8704, 0.1294, 0.4104], ["Sb", 0.6164, 0.8928, 0.4158], ["Sb", 0.89, 0.6156, 0.4144], ["Ga", 0.0025, 0.2545, 0.3671], ["Ga", 0.2529, 0.001, 0.3685], ["Ga", 0.0024, 0.7498, 0.368], ["Ga", 0.2501, 0.5048, 0.3666], ["Ga", 0.5109, 0.2599, 0.3661], ["Ga", 0.745, 0.997, 0.3665], ["Ga", 0.505, 0.7577, 0.3686], ["Ga", 0.7566, 0.5034, 0.3664], ["Sb", 0.125, 0.125, 0.3212], ["Sb", 0.375, 0.375, 0.3212], ["Sb", 0.125, 0.625, 0.3212], ["Sb", 0.375, 0.875, 0.3212], ["Sb", 0.625, 0.125, 0.3212], ["Sb", 0.875, 0.375, 0.3212], ["Sb", 0.625, 0.625, 0.3212], ["Sb", 0.875, 0.875, 0.3212], ["Ga", 0.0, 0.0, 0.2753], ["Ga", 0.25, 0.25, 0.2753], ["Ga", 0.0, 0.5, 0.2753], ["Ga", 0.25, 0.75, 0.2753], ["Ga", 0.5, 0.0, 0.2753], ["Ga", 0.75, 0.25, 0.2753], ["Ga", 0.5, 0.5, 0.2753], ["Ga", 0.75, 0.75, 0.2753], ["Sb", 0.125, 0.375, 0.2294], ["Sb", 0.375, 0.125, 0.2294], ["Sb", 0.125, 0.875, 0.2294], ["Sb", 0.375, 0.625, 0.2294], ["Sb", 0.625, 0.375, 0.2294], ["Sb", 0.875, 0.125, 0.2294], ["Sb", 0.625, 0.875, 0.2294], ["Sb", 0.875, 0.625, 0.2294], ["Ga", 0.0, 0.25, 0.1835], ["Ga", 0.25, 0.0, 0.1835], ["Ga", 0.0, 0.75, 0.1835], ["Ga", 0.25, 0.5, 0.1835], ["Ga", 0.5, 0.25, 0.1835], ["Ga", 0.75, 0.0, 0.1835], ["Ga", 0.5, 0.75, 0.1835], ["Ga", 0.75, 0.5, 0.1835], ["Sb", 0.125, 0.125, 0.1377], ["Sb", 0.375, 0.375, 0.1377], ["Sb", 0.125, 0.625, 0.1377], ["Sb", 0.375, 0.875, 0.1377], ["Sb", 0.625, 0.125, 0.1377], ["Sb", 0.875, 0.375, 0.1377], ["Sb", 0.625, 0.625, 0.1377], ["Sb", 0.875, 0.875, 0.1377], ["Ga", 0.0105, 0.9942, 0.0908], ["Ga", 0.2482, 0.2457, 0.0891], ["Ga", 0.0057, 0.4891, 0.0918], ["Ga", 0.2511, 0.7538, 0.0937], ["Ga", 0.4963, 0.0044, 0.0907], ["Ga", 0.7534, 0.2478, 0.0903], ["Ga", 0.5099, 0.4911, 0.0933], ["Ga", 0.7405, 0.7575, 0.0928], ["Sb", 0.105, 0.3471, 0.0409], ["Sb", 0.3801, 0.1309, 0.0414], ["Sb", 0.1448, 0.8799, 0.0447], ["Sb", 0.369, 0.6108, 0.0538], ["Sb", 0.6356, 0.3796, 0.0428], ["Sb", 0.8759, 0.112, 0.0457], ["Sb", 0.5967, 0.8561, 0.0458], ["Sb", 0.889, 0.6411, 0.0559], ["Ga", 0.9776, 0.1991, 0.9815], ["Ga", 0.2949, 0.9637, 0.992], ["Ga", 0.04, 0.7221, 0.0082], ["Ga", 0.2066, 0.5185, 0.0162], ["Ga", 0.4769, 0.2968, 0.9976], ["Ga", 0.7216, 0.9951, 0.0109], ["Ga", 0.4871, 0.6933, 0.9971], ["Ga", 0.786, 0.5125, 0.0093], ["O", 0.4661, 0.6963, 0.8504], ["N", 0.2123, 0.524, 0.651], ["O", 0.4967, 0.1881, 0.7956], ["O", 0.8589, 0.7039, 0.6886], ["O", 0.9381, 0.2754, 0.7886], ["N", 0.7888, 0.0412, 0.6175], ["O", 0.5908, 0.7577, 0.6459], ["O", 0.2916, 0.542, 0.7313], ["O", 0.53, 0.9019, 0.8604], ["O", 0.4818, 0.8436, 0.7041], ["Si", 0.5178, 0.6245, 0.8149], ["O", 0.0693, 0.7967, 0.7724], ["O", 0.9877, 0.9838, 0.8842], ["Si", 0.0781, 0.2842, 0.588], ["Si", 0.068, 0.0025, 0.542], ["N", 0.5076, 0.2694, 0.5544], ["Ta", 0.2081, 0.1643, 0.7206], ["O", 0.6064, 0.6494, 0.5606], ["Si", 0.9451, 0.8447, 0.7697], ["Si", 0.9847, 0.6636, 0.8627], ["O", 0.3026, 0.0409, 0.9452], ["N", 0.2796, 0.2708, 0.5086], ["Si", 0.6024, 0.2314, 0.8198], ["Si", 0.9302, 0.2858, 0.887], ["O", 0.2091, 0.6905, 0.9189], ["Si", 0.2627, 0.1267, 0.6242], ["Si", 0.4907, 0.2025, 0.5986], ["O", 0.6509, 0.1208, 0.9963], ["Si", 0.7835, 0.9156, 0.5948], ["Si", 0.2189, 0.4794, 0.6026], ["O", 0.8739, 0.8017, 0.9006], ["Si", 0.2118, 0.8168, 0.554], ["N", 0.8499, 0.7461, 0.7684], ["O", 0.9828, 0.0388, 0.5086], ["Si", 0.6719, 0.0754, 0.6434], ["O", 0.5177, 0.2313, 0.9513], ["Si", 0.4257, 0.8208, 0.8569], ["O", 0.3594, 0.8836, 0.4744], ["Ta", 0.8185, 0.3607, 0.7739], ["O", 0.1167, 0.3957, 0.7903], ["O", 0.1116, 0.266, 0.7169], ["Ta", 0.0515, 0.5583, 0.6673], ["N", 0.9874, 0.0753, 0.6734], ["O", 0.9484, 0.9187, 0.7294], ["Si", 0.4128, 0.9019, 0.5177], ["Si", 0.3233, 0.6432, 0.7606], ["Ta", 0.092, 0.546, 0.777], ["O", 0.3371, 0.2372, 0.8998], ["N", 0.2213, 0.6462, 0.7962], ["N", 0.1487, 0.9515, 0.8253], ["Si", 0.8663, 0.7059, 0.64], ["Si", 0.1264, 0.5944, 0.9343], ["O", 0.38, 0.6622, 0.6783], ["O", 0.7955, 0.3286, 0.7195], ["N", 0.4933, 0.0179, 0.5215], ["Si", 0.7168, 0.2993, 0.6821], ["Si", 0.8831, 0.3774, 0.621], ["Ta", 0.9072, 0.9069, 0.9415], ["O", 0.9097, 0.4122, 0.4983], ["O", 0.3625, 0.8242, 0.8991], ["Ta", 0.2857, 0.3588, 0.9318], ["O", 0.0167, 0.0225, 0.5862], ["Ta", 0.6288, 0.6325, 0.6155], ["O", 0.5771, 0.5199, 0.923], ["N", 0.0648, 0.5777, 0.724], ["O", 0.0942, 0.883, 0.6695], ["Si", 0.8016, 0.8708, 0.5113], ["O", 0.5568, 0.3187, 0.8532], ["N", 0.9545, 0.4533, 0.6534], ["O", 0.7202, 0.3298, 0.523], ["O", 0.1713, 0.2102, 0.6086], ["Si", 0.2605, 0.1443, 0.9217], ["Si", 0.0568, 0.2897, 0.8101], ["O", 0.0149, 0.5955, 0.8233], ["O", 0.217, 0.0044, 0.6204], ["Si", 0.4517, 0.396, 0.849], ["N", 0.2973, 0.7742, 0.7409], ["O", 0.1102, 0.4105, 0.5928], ["O", 0.6957, 0.1687, 0.6769], ["Ta", 0.7864, 0.6024, 0.7927], ["N", 0.7833, 0.5956, 0.9231], ["O", 0.7076, 0.1759, 0.9214], ["O", 0.5618, 0.4983, 0.6295], ["O", 0.6133, 0.1965, 0.4817], ["Si", 0.5979, 0.9295, 0.5371], ["O", 0.1339, 0.1691, 0.4678], ["Si", 0.6089, 0.1382, 0.951], ["N", 0.1171, 0.605, 0.9847], ["Si", 0.2267, 0.5819, 0.523], ["O", 0.6552, 0.9036, 0.5803], ["O", 0.5638, 0.0182, 0.9352], ["Si", 0.3658, 0.7863, 0.6965], ["Si", 0.6523, 0.6248, 0.9366], ["O", 0.0743, 0.2582, 0.5404], ["Si", 0.0396, 0.9739, 0.7002], ["O", 0.6224, 0.9687, 0.6654], ["O", 0.8563, 0.8933, 0.5545], ["O", 0.5817, 0.6197, 0.4825], ["O", 0.8724, 0.881, 0.4698], ["O", 0.4508, 0.6431, 0.7733], ["O", 0.3439, 0.8476, 0.8206], ["Si", 0.7857, 0.7088, 0.8936], ["O", 0.5185, 0.8233, 0.5283], ["O", 0.6894, 0.8135, 0.714], ["O", 0.311, 0.2111, 0.7594], ["O", 0.7221, 0.6071, 0.7404], ["O", 0.7669, 0.9316, 0.9634], ["Si", 0.1867, 0.081, 0.8368], ["N", 0.4142, 0.6433, 0.947], ["O", 0.5113, 0.3898, 0.4971], ["N", 0.956, 0.2588, 0.61], ["Si", 0.0413, 0.0867, 0.9114], ["O", 0.1845, 0.4732, 0.9249], ["O", 0.141, 0.0235, 0.7279], ["Si", 0.1962, 0.8845, 0.6387], ["Ta", 0.6344, 0.9129, 0.9026], ["N", 0.6566, 0.747, 0.908], ["O", 0.0301, 0.3148, 0.8568], ["Ta", 0.9366, 0.1039, 0.6237], ["Si", 0.594, 0.2944, 0.5164], ["Si", 0.3201, 0.5431, 0.683], ["O", 0.1223, 0.1744, 0.8089], ["O", 0.2134, 0.5809, 0.5715], ["N", 0.1622, 0.1078, 0.8878], ["Si", 0.5155, 0.4011, 0.6576], ["O", 0.3225, 0.887, 0.5525], ["N", 0.0029, 0.5927, 0.9078], ["N", 0.3942, 0.4167, 0.9674], ["O", 0.5864, 0.1179, 0.6098], ["O", 0.89, 0.4672, 0.9726], ["Si", 0.0282, 0.9087, 0.8446], ["N", 0.7738, 0.6196, 0.6209], ["N", 0.747, 0.7475, 0.5034], ["Ta", 0.3766, 0.3663, 0.5353], ["O", 0.6946, 0.272, 0.7891], ["O", 0.0467, 0.7806, 0.8589], ["Si", 0.8919, 0.5109, 0.9267], ["O", 0.4921, 0.4997, 0.825], ["O", 0.6319, 0.6386, 0.9843], ["O", 0.9025, 0.4965, 0.7696], ["O", 0.855, 0.4254, 0.5763], ["N", 0.9652, 0.8096, 0.9738], ["O", 0.3215, 0.4035, 0.587], ["O", 0.2836, 0.1532, 0.6713], ["O", 0.6514, 0.1326, 0.845], ["O", 0.7478, 0.4596, 0.8119], ["O", 0.1793, 0.0754, 0.5376], ["O", 0.3575, 0.3287, 0.8253], ["Si", 0.8135, 0.427, 0.5307], ["O", 0.8458, 0.2033, 0.8642], ["O", 0.9314, 0.9135, 0.8115], ["Si", 0.1635, 0.1908, 0.5144], ["O", 0.4064, 0.446, 0.6781], ["O", 0.7012, 0.9612, 0.5085], ["O", 0.2103, 0.2377, 0.955], ["N", 0.3448, 0.5131, 0.5119], ["O", 0.646, 0.6508, 0.8131], ["O", 0.6051, 0.3661, 0.6906], ["O", 0.3045, 0.857, 0.6635], ["O", 0.8461, 0.6642, 0.8514], ["O", 0.3735, 0.1413, 0.599], ["O", 0.1862, 0.7986, 0.6011], ["O", 0.2358, 0.7199, 0.5181], ["O", 0.8792, 0.4016, 0.8995], ["O", 0.3283, 0.8205, 0.9756], ["O", 0.7493, 0.5374, 0.5217], ["O", 0.3139, 0.1106, 0.8282], ["Si", 0.7452, 0.1235, 0.8785], ["Si", 0.324, 0.7451, 0.935], ["Si", 0.5981, 0.8478, 0.6818], ["O", 0.3969, 0.4471, 0.892], ["N", 0.7543, 0.9865, 0.8845], ["Ta", 0.2157, 0.81, 0.7901], ["Si", 0.3688, 0.2098, 0.8026], ["O", 0.8305, 0.8289, 0.6264], ["O", 0.4866, 0.2928, 0.6335], ["O", 0.1204, 0.5485, 0.4983], ["O", 0.9946, 0.6762, 0.6345], ["Si", 0.7786, 0.7223, 0.7253], ["N", 0.9793, 0.2076, 0.9252], ["Si", 0.4484, 0.5148, 0.9335], ["O", 0.0229, 0.0274, 0.9551], ["O", 0.1066, 0.877, 0.5353], ["O", 0.767, 0.3378, 0.6399], ["Si", 0.6695, 0.6412, 0.5175]]}, "structure_after_r2scan": {"lattice_angstrom": [[12.272, 0.0, 0.0], [0.0, 12.272, 0.0], [0.0, 0.0, 33.43]], "sites_fractional": [["Ga", 0.9708, 0.9953, 0.4568], ["Ga", 0.2448, 0.2557, 0.4489], ["Ga", 0.0038, 0.4894, 0.4684], ["Ga", 0.2608, 0.778, 0.4566], ["Ga", 0.5187, 0.067, 0.4685], ["Ga", 0.7172, 0.2541, 0.4433], ["Ga", 0.4601, 0.5351, 0.4754], ["Ga", 0.7606, 0.7625, 0.4458], ["Sb", 0.1197, 0.3891, 0.4116], ["Sb", 0.3851, 0.1354, 0.4118], ["Sb", 0.116, 0.8848, 0.4145], ["Sb", 0.3699, 0.6322, 0.4137], ["Sb", 0.6097, 0.4083, 0.41], ["Sb", 0.868, 0.1318, 0.411], ["Sb", 0.6148, 0.8952, 0.4155], ["Sb", 0.8865, 0.6176, 0.4147], ["Ga", 0.0022, 0.2548, 0.367], ["Ga", 0.253, 0.0017, 0.3686], ["Ga", 0.0016, 0.7494, 0.3678], ["Ga", 0.2505, 0.5055, 0.3666], ["Ga", 0.5105, 0.2592, 0.3659], ["Ga", 0.7456, 0.9984, 0.3662], ["Ga", 0.5033, 0.7573, 0.3687], ["Ga", 0.7568, 0.5033, 0.3661], ["Sb", 0.125, 0.125, 0.3212], ["Sb", 0.375, 0.375, 0.3212], ["Sb", 0.125, 0.625, 0.3212], ["Sb", 0.375, 0.875, 0.3212], ["Sb", 0.625, 0.125, 0.3212], ["Sb", 0.875, 0.375, 0.3212], ["Sb", 0.625, 0.625, 0.3212], ["Sb", 0.875, 0.875, 0.3212], ["Ga", 0.0, 0.0, 0.2753], ["Ga", 0.25, 0.25, 0.2753], ["Ga", 0.0, 0.5, 0.2753], ["Ga", 0.25, 0.75, 0.2753], ["Ga", 0.5, 0.0, 0.2753], ["Ga", 0.75, 0.25, 0.2753], ["Ga", 0.5, 0.5, 0.2753], ["Ga", 0.75, 0.75, 0.2753], ["Sb", 0.125, 0.375, 0.2294], ["Sb", 0.375, 0.125, 0.2294], ["Sb", 0.125, 0.875, 0.2294], ["Sb", 0.375, 0.625, 0.2294], ["Sb", 0.625, 0.375, 0.2294], ["Sb", 0.875, 0.125, 0.2294], ["Sb", 0.625, 0.875, 0.2294], ["Sb", 0.875, 0.625, 0.2294], ["Ga", 0.0, 0.25, 0.1835], ["Ga", 0.25, 0.0, 0.1835], ["Ga", 0.0, 0.75, 0.1835], ["Ga", 0.25, 0.5, 0.1835], ["Ga", 0.5, 0.25, 0.1835], ["Ga", 0.75, 0.0, 0.1835], ["Ga", 0.5, 0.75, 0.1835], ["Ga", 0.75, 0.5, 0.1835], ["Sb", 0.125, 0.125, 0.1377], ["Sb", 0.375, 0.375, 0.1377], ["Sb", 0.125, 0.625, 0.1377], ["Sb", 0.375, 0.875, 0.1377], ["Sb", 0.625, 0.125, 0.1377], ["Sb", 0.875, 0.375, 0.1377], ["Sb", 0.625, 0.625, 0.1377], ["Sb", 0.875, 0.875, 0.1377], ["Ga", 0.0124, 0.9922, 0.0911], ["Ga", 0.2476, 0.2438, 0.0888], ["Ga", 0.0047, 0.4877, 0.0917], ["Ga", 0.2528, 0.7525, 0.0934], ["Ga", 0.4958, 0.0027, 0.09], ["Ga", 0.7514, 0.2488, 0.0896], ["Ga", 0.5091, 0.4906, 0.0935], ["Ga", 0.7432, 0.7544, 0.0937], ["Sb", 0.0998, 0.3398, 0.0409], ["Sb", 0.3761, 0.1258, 0.0403], ["Sb", 0.1404, 0.8731, 0.044], ["Sb", 0.3664, 0.6063, 0.053], ["Sb", 0.631, 0.3793, 0.0422], ["Sb", 0.8719, 0.1038, 0.0459], ["Sb", 0.595, 0.8459, 0.046], ["Sb", 0.8837, 0.6346, 0.0555], ["Ga", 0.97, 0.1771, 0.9805], ["Ga", 0.2895, 0.9575, 0.9919], ["Ga", 0.0316, 0.7162, 0.0077], ["Ga", 0.2001, 0.5124, 0.0173], ["Ga", 0.4743, 0.2912, 0.9976], ["Ga", 0.7193, 0.9842, 0.0113], ["Ga", 0.4876, 0.6879, 0.9968], ["Ga", 0.7618, 0.5265, 0.0076], ["O", 0.4604, 0.693, 0.8499], ["N", 0.2051, 0.5197, 0.6508], ["O", 0.4944, 0.1829, 0.7966], ["O", 0.8575, 0.7015, 0.687], ["O", 0.9329, 0.2692, 0.7881], ["N", 0.7844, 0.0364, 0.617], ["O", 0.5892, 0.7545, 0.6448], ["O", 0.2875, 0.5373, 0.7304], ["O", 0.524, 0.8978, 0.8613], ["O", 0.4787, 0.8373, 0.7035], ["Si", 0.5112, 0.6215, 0.8142], ["O", 0.0635, 0.7874, 0.7727], ["O", 0.9842, 0.9755, 0.8841], ["Si", 0.0733, 0.2806, 0.5875], ["Si", 0.0654, 0.0007, 0.5414], ["N", 0.5027, 0.2674, 0.5532], ["Ta", 0.2053, 0.1591, 0.7202], ["O", 0.6042, 0.647, 0.5598], ["Si", 0.9412, 0.8392, 0.7695], ["Si", 0.983, 0.657, 0.8635], ["O", 0.303, 0.0329, 0.9448], ["N", 0.2729, 0.2713, 0.5083], ["Si", 0.5977, 0.2249, 0.8224], ["Si", 0.9268, 0.2774, 0.888], ["O", 0.2057, 0.6812, 0.9201], ["Si", 0.2592, 0.124, 0.6236], ["Si", 0.4866, 0.1998, 0.5972], ["O", 0.6429, 0.1084, 0.9988], ["Si", 0.7799, 0.9119, 0.5934], ["Si", 0.2121, 0.4772, 0.6021], ["O", 0.8677, 0.7927, 0.8986], ["Si", 0.2097, 0.8151, 0.5536], ["N", 0.8442, 0.7423, 0.7668], ["O", 0.9791, 0.037, 0.5085], ["Si", 0.6665, 0.0717, 0.6419], ["O", 0.5166, 0.2234, 0.9519], ["Si", 0.4196, 0.8169, 0.8568], ["O", 0.354, 0.8837, 0.4738], ["Ta", 0.8083, 0.3497, 0.7733], ["O", 0.1139, 0.385, 0.7904], ["O", 0.108, 0.2599, 0.7165], ["Ta", 0.0445, 0.5544, 0.6678], ["N", 0.9825, 0.0692, 0.6726], ["O", 0.9466, 0.9145, 0.7296], ["Si", 0.4094, 0.9009, 0.5168], ["Si", 0.3195, 0.6381, 0.7597], ["Ta", 0.0849, 0.5346, 0.7782], ["O", 0.3342, 0.2302, 0.8996], ["N", 0.2183, 0.641, 0.7954], ["N", 0.1438, 0.9446, 0.8247], ["Si", 0.8635, 0.7011, 0.6384], ["Si", 0.1203, 0.5874, 0.9356], ["O", 0.3738, 0.6583, 0.6766], ["O", 0.7887, 0.3215, 0.719], ["N", 0.4908, 0.0161, 0.5204], ["Si", 0.71, 0.295, 0.681], ["Si", 0.8788, 0.3736, 0.6204], ["Ta", 0.8996, 0.8981, 0.9399], ["O", 0.9057, 0.4083, 0.4967], ["O", 0.3552, 0.8171, 0.8988], ["Ta", 0.2801, 0.3514, 0.932], ["O", 0.014, 0.0197, 0.5859], ["Ta", 0.6258, 0.6287, 0.6147], ["O", 0.5709, 0.5106, 0.9214], ["N", 0.0547, 0.5676, 0.7252], ["O", 0.0906, 0.8778, 0.6689], ["Si", 0.7991, 0.8705, 0.5101], ["O", 0.5537, 0.3213, 0.8523], ["N", 0.9484, 0.45, 0.6534], ["O", 0.7139, 0.332, 0.5213], ["O", 0.1677, 0.2073, 0.6077], ["Si", 0.2596, 0.136, 0.9213], ["Si", 0.0504, 0.281, 0.8101], ["O", 0.0286, 0.5842, 0.828], ["O", 0.2133, 0.0017, 0.6199], ["Si", 0.4444, 0.3931, 0.8484], ["N", 0.293, 0.7687, 0.7398], ["O", 0.1046, 0.4072, 0.5917], ["O", 0.6901, 0.1646, 0.6757], ["Ta", 0.7772, 0.5982, 0.7901], ["N", 0.7749, 0.5839, 0.9159], ["O", 0.7109, 0.1647, 0.9259], ["O", 0.5576, 0.4949, 0.6288], ["O", 0.6088, 0.1961, 0.4806], ["Si", 0.5951, 0.9274, 0.5353], ["O", 0.1287, 0.1679, 0.4672], ["Si", 0.606, 0.1289, 0.9532], ["N", 0.1109, 0.5982, 0.9857], ["Si", 0.2217, 0.5811, 0.5227], ["O", 0.6521, 0.9003, 0.5787], ["O", 0.5597, 0.011, 0.9358], ["Si", 0.3616, 0.7818, 0.6957], ["Si", 0.6485, 0.6155, 0.9327], ["O", 0.0674, 0.2537, 0.5401], ["Si", 0.0364, 0.9689, 0.6997], ["O", 0.6131, 0.9666, 0.6636], ["O", 0.8538, 0.8928, 0.5533], ["O", 0.5824, 0.6139, 0.482], ["O", 0.87, 0.8804, 0.4688], ["O", 0.4478, 0.6404, 0.7719], ["O", 0.3394, 0.8438, 0.82], ["Si", 0.7794, 0.7012, 0.8894], ["O", 0.5154, 0.8213, 0.5262], ["O", 0.6887, 0.8154, 0.7118], ["O", 0.3094, 0.2045, 0.7589], ["O", 0.7186, 0.607, 0.7372], ["O", 0.7587, 0.9222, 0.962], ["Si", 0.1831, 0.0733, 0.8365], ["N", 0.4142, 0.6382, 0.9469], ["O", 0.5046, 0.3887, 0.4962], ["N", 0.9526, 0.2554, 0.6107], ["Si", 0.0392, 0.0766, 0.9112], ["O", 0.1775, 0.465, 0.926], ["O", 0.139, 0.018, 0.7267], ["Si", 0.193, 0.8817, 0.6382], ["Ta", 0.6304, 0.9073, 0.903], ["N", 0.6521, 0.7403, 0.9063], ["O", 0.0245, 0.3055, 0.8568], ["Ta", 0.9327, 0.0996, 0.623], ["Si", 0.5882, 0.2941, 0.5151], ["Si", 0.3144, 0.5393, 0.6821], ["O", 0.1167, 0.1662, 0.809], ["O", 0.207, 0.5786, 0.5712], ["N", 0.1601, 0.0981, 0.8879], ["Si", 0.5102, 0.3979, 0.6566], ["O", 0.3207, 0.8848, 0.5521], ["N", 0.9966, 0.589, 0.9094], ["N", 0.3897, 0.4101, 0.9669], ["O", 0.5833, 0.1157, 0.6078], ["O", 0.872, 0.4775, 0.9736], ["Si", 0.0242, 0.9013, 0.8441], ["N", 0.7705, 0.614, 0.6201], ["N", 0.7433, 0.7479, 0.5028], ["Ta", 0.3707, 0.3655, 0.535], ["O", 0.6993, 0.2525, 0.7931], ["O", 0.0435, 0.7748, 0.859], ["Si", 0.8849, 0.5069, 0.9268], ["O", 0.4792, 0.4981, 0.8242], ["O", 0.639, 0.6243, 0.9818], ["O", 0.9008, 0.4906, 0.7781], ["O", 0.852, 0.4182, 0.5753], ["N", 0.9576, 0.802, 0.9722], ["O", 0.3164, 0.4026, 0.5867], ["O", 0.2803, 0.1505, 0.6706], ["O", 0.6367, 0.1307, 0.8518], ["O", 0.7159, 0.4554, 0.7985], ["O", 0.1762, 0.0739, 0.5367], ["O", 0.3524, 0.3222, 0.825], ["Si", 0.8109, 0.4251, 0.5296], ["O", 0.8378, 0.1983, 0.8656], ["O", 0.9262, 0.9067, 0.8116], ["Si", 0.1581, 0.1895, 0.5137], ["O", 0.4006, 0.4419, 0.6768], ["O", 0.699, 0.9609, 0.5073], ["O", 0.2092, 0.2281, 0.9551], ["N", 0.3402, 0.5124, 0.5116], ["O", 0.6402, 0.6477, 0.8132], ["O", 0.5991, 0.3621, 0.69], ["O", 0.3014, 0.8551, 0.6631], ["O", 0.8465, 0.6573, 0.8477], ["O", 0.3696, 0.1385, 0.5981], ["O", 0.1837, 0.7962, 0.6007], ["O", 0.2326, 0.7184, 0.5182], ["O", 0.8791, 0.3924, 0.9023], ["O", 0.3241, 0.8138, 0.9756], ["O", 0.7528, 0.5393, 0.5219], ["O", 0.3102, 0.1039, 0.8277], ["Si", 0.7398, 0.1178, 0.8813], ["Si", 0.3202, 0.7379, 0.9353], ["Si", 0.5937, 0.8451, 0.6805], ["O", 0.3892, 0.4414, 0.8917], ["N", 0.7498, 0.9799, 0.8838], ["Ta", 0.2114, 0.8021, 0.7896], ["Si", 0.3653, 0.2034, 0.8025], ["O", 0.828, 0.8238, 0.6244], ["O", 0.4834, 0.2894, 0.6323], ["O", 0.1152, 0.5486, 0.498], ["O", 0.9919, 0.6708, 0.6333], ["Si", 0.7761, 0.7225, 0.7233], ["N", 0.9771, 0.1968, 0.9249], ["Si", 0.4433, 0.508, 0.9331], ["O", 0.0186, 0.0186, 0.9553], ["O", 0.1046, 0.8756, 0.5349], ["O", 0.7622, 0.335, 0.6394], ["Si", 0.6689, 0.6397, 0.5169]]}, "definitions": "The barrier for holes is the channel's valence edge less the insulator's, and that for electrons is the insulator's conduction edge less the channel's. By our own rule, the glass's valence edge passes over one filled level for every 20 anions, which in oxides usually puts it 0.2 to 0.7 eV under the highest, and with nitrogen can put it further. Its conduction edge passes over up to as many empty levels that are spread over fewer than ten atoms.", "run_times": ["r²SCAN and HSE06 on the channel's crystal in our DFT code (8 atoms): 64 s on 16 vCPUs (AMD EPYC).", "melt, quench and vibrations of the glass with PET-MAD, 6 runs (116 atoms): 1,273 to 3,053 s each on 4 vCPUs (AMD EPYC, Intel Xeon).", "r²SCAN relaxation of the glass in our DFT code, 6 runs (116 atoms): 181 to 275 s each on 16 vCPUs (AMD EPYC, Intel Xeon).", "levels of the glass in our DFT code, once with HSE06 and twice with dielectric-dependent PBE0, 6 runs (116 atoms): 162 to 408 s each on 16 vCPUs (AMD EPYC, Intel Xeon).", "melt and quench of the insulator on the channel with PET-MAD, 10 runs (273 atoms): 1,223 to 1,454 s each on 16 vCPUs (AMD EPYC).", "r²SCAN relaxation of the stack in our DFT code, 10 runs (273 atoms): 373 to 966 s each on 16 vCPUs (AMD EPYC, Intel Xeon)."]}